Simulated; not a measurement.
{"formula": "Ti8Zn", "space_group": "I4/mmm", "property": "plasma frequency and Fermi velocity", "method": {"name": "r²SCAN", "program": "The DFT code and BoltzTraP2 26.3.1", "known_error": "In our tests on 28 metals, its plasma frequencies missed the measured ones by 13% in the median and were mostly too high, most of all in the magnets Fe and FeSn, at 1.7 and 2.6 times the measured."}, "notes": ["BoltzTraP2 interpolated the bands from 612 irreducible k-points. The sums over the Fermi surface are at 300 K, without spin–orbit coupling, averaged over magnetic domains. The plasma frequency is Drude's, unscreened. All electrons are taken to have one mean free path λ, which isn't calculated. Correlations that make electrons heavier are left out.", "These are the figures of the magnetic order that is given, and can change much with that order."], "caution": "The crystal's structure or ground state is in some doubt; see the notes after the results.", "structure": {"cell": {"a": 8.702, "c": 4.034}, "sites": [["Ti", "8h", 0.3337, 0.3337, 0], ["Ti", "8i", 0.3355, 0, 0], ["Zn", "2a", 0, 0, 0]], "relaxed_in": "r²SCAN", "starting_structure": "a calculated one from the Alexandria database"}, "values": {"plasma_frequency_eV": 1.92, "rms_fermi_velocity_1e5_m_per_s": 1.88, "resistivity_times_mean_free_path_1e-16_ohm_m2": 26.9, "lowest_plasma_frequency_eV": 1.9, "highest_plasma_frequency_eV": 1.93, "resistivity_times_mean_free_path_along_best_axis_1e-16_ohm_m2": 26.9, "resistivity_times_mean_free_path_along_worst_axis_1e-16_ohm_m2": 26.9}, "ground_state": {"method": "r²SCAN", "program": "dft", "energy_above_hull_meV_per_atom": 53, "magnetic_order": "antiferromagnetic"}, "notes_on_the_results": {"notes": ["The plasma frequency is 1.93 eV in the ab plane and 1.90 along c, with a root mean square of 1.92. On their own k-mesh, these sums have 0.68 states per eV and atom at the Fermi level.", "The remaining notes are on the crystal's structure and ground state.", "DFT often gives a metal weak moments that the real one lacks, so this one's may not be real."]}, "run_times": {"this_property": ["r²SCAN single point with band energies, 5 runs (9 atoms, 576 k-points, spin-polarised): from 44 s (bands at 106 k-points) to 68 s (bands at 612 k-points) on 16 vCPUs (AMD EPYC), summing to 4.4 min.", "BoltzTraP2, band interpolation and Boltzmann transport, 3 runs (9 atoms, 18 bands): from 6 s (106 irreducible k-points) to 7 s (612 irreducible k-points) on 4 vCPUs (AMD EPYC), summing to 20 s.", "Together these used 72 vCPU-minutes."]}}